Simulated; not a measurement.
{"formula": "CaIrAs", "space_group": "P2_13", "property": "orbital make-up of the electronic states", "method": {"name": "r²SCAN, with Löwdin's projections of the states", "program": "our DFT code", "known_error": "In our tests on 61 crystals, our DFT code and VASP agreed within 0.05 eV on a centre and 1 point on a share nine times in ten, but another choice of orbitals often changes a share by 10 to 60% of itself, and typically moves a centre by 0.1 eV, or by 0.3 for an early metal's d and 0.7 for a metal's p."}, "notes": ["Our DFT code projects the states on free atoms' orbitals, made orthogonal by Löwdin's method, and our own script averages over energy, so counts and shares are approximate.", "A shell's centre is the mean energy of the middle 80% of its filled states, over all its element's atoms, and its marks are the means around their 10% and 90% points. Its count includes its share of the bonds, so a formally empty shell has one too.", "Energies are from the Fermi level, and states are counted down to −12 eV, or −17 for As 4s and As 4p. A shell may have gaps between its marks, so its centre is a mean and needn't be a level. Weight in a distant band can pull a mark far out, and the centre too.", "Densities of states are of both spins, and are converged to about 5%, except beside narrow peaks and in dips. Those at the Fermi level are averaged over about 0.1 eV, so beside a steep edge they take in its tail.", "The rest of the states lies in shells that aren't named, such as most elements' outer s, or in no orbital, as between the atoms. Most metals' empty p shells aren't projected on, so their neighbours' counts and shares take in part of that weight.", "The empty d shell of Ca is projected on for the shares, and not for the counts.", "The d shell of Ca is wide enough to take in part of the neighbours' states, so its weight at the Fermi level can be too high.", "These states are calculated without spin–orbit coupling, which would split Ir 5d."], "structure": {"cell": {"a": 6.38}, "sites": [["Ca", "4a", 0.1131, 0.1131, 0.1131], ["Ir", "4a", 0.4246, 0.4246, 0.4246], ["As", "4a", 0.8247, 0.8247, 0.8247]], "relaxed_in": "r²SCAN", "starting_structure": "a calculated one from the Alexandria database"}, "values": {"filled_shells": {"Ir 5d": {"electrons_per_atom": 8.3, "centre_eV": -2.59, "lower_mark_eV": -5.1, "upper_mark_eV": -1.1}, "As 4s": {"electrons_per_atom": 1.7, "centre_eV": -11.99, "lower_mark_eV": -12.5, "upper_mark_eV": -7.4}, "As 4p": {"electrons_per_atom": 3.9, "centre_eV": -4.18, "lower_mark_eV": -5.9, "upper_mark_eV": -0.9}}, "states_at_the_fermi_level_per_eV_per_atom": 0.2, "mean_states_per_eV_per_atom_in_ranges_from_the_fermi_level": {"−1.5 to 0 eV": 0.62, "−0.3 to 0 eV": 0.26, "0 to 0.3 eV": 0.18, "0 to 1.5 eV": 0.31}, "shares_at_the_fermi_level_percent": {"Ir 5d": 38, "As 4p": 29, "Ca 3d": 21, "As 4s": 2, "the rest": 11}, "states_at_the_fermi_level_per_eV_per_atom_of_its_element": {"Ca 3d": 0.12, "Ir 5d": 0.23, "As 4s": 0.011, "As 4p": 0.17}}, "ground_state": {"method": "r²SCAN", "program": "our DFT code", "energy_above_hull_meV_per_atom": 34, "magnetic_order": "none"}, "notes_on_the_results": {"notes": ["Within 1.5 eV of the Fermi level the density of states, per eV and atom and averaged over about 0.1 eV, is highest (1.38) at the lower end of that range. Within 1.5 eV of the Fermi level it is lowest (0.16) at +1.05 eV."]}, "run_times": {"this_property": ["Our DFT code, r²SCAN single point with density of states, 2 runs (12 atoms, 6×6×6 k-mesh, 11×11×11 k-mesh for the density of states): 15 to 59 s each on 16 vCPUs.", "Of these, the runs added for the analysis of the shells (methods run: r²SCAN) used 4.0 vCPU-minutes.", "Of these, the runs added for the analysis of the Fermi level (methods run: r²SCAN) used 16 vCPU-minutes.", "A calculation may also rest on runs that weren't added for it."]}}